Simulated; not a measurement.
{"material": "ZrO2 with Gd on 6.25% of the cation sites and compensating vacancies on 1.56% of the O sites, as a (001) film at +1% biaxial strain", "series": ["Fluorite oxides with 2 Gd on cation sites and 1 anion vacancy, in a cell of 32 formula units, as a (001) film at +1% strain: the host changes", "ZrO2 with 2 X on cation sites and 1 anion vacancy, in a cell of 32 formula units, as a (001) film at +1% strain: the element X changes", "ZrO2 with 2 Gd on cation sites and 1 anion vacancy, in a cell of 32 formula units, as a (001) film: the strain changes"], "method": "Plane-wave PAW DFT in our DFT code, with static nuclei, in a neutral periodic cell of 32 formula units, Zr30Gd2O63. Structures were searched with the learned potential PET-MAD, which also proposed the steps, and relaxed on r²SCAN+rVV10's forces at the k-point (¼, ¼, ¼). Values in r²SCAN, PBEsol and LDA are each relaxed again in that functional, on its own lattice, and HSE06's are single points on the r²SCAN+rVV10 structures. Energies, gaps and charges are taken on four k-points that include Γ, after a search for lower electronic states, which also tries spin in the main method, and in the others if the gap is narrow. A gap is between the last filled and the first empty level there, a defect's included. The smooth cutoff is centred at 570 eV, or 510 eV in HSE06. The film is a bulk cell with no surfaces, whose plane is held at this strain from the same composition's stress-free polar phase (positive is tensile). It can stretch and shear out of that plane. The polar phase's long axis is a, its polar and spacer layers alternate along b, and its polar axis is c. Space groups are those of the pure oxides. Each phase was tested for a plateau by relaxing its atoms further, towards 0.001 eV/Å, and then its cell if they moved, and any fall of over 0.5 meV per formula unit was kept. The cations are in one fixed quasi-random arrangement. The 4f shell of Gd is held in the core. Coordinations are Hoppe's effective ones, with their weighted bond lengths. PET-MAD tried each compensating vacancy or guest anion on each site in turn, separately in each stress-free phase. The search for the tetragonal phase leans against forms in which Hf and Zr lose their eighth bond, and of two searches for a sevenfold phase, one that keeps it whole is preferred to one that half collapses. Each rival phase is clamped to the same plane, in the lowest of the orientations that fit it best. The polar phase has the film's named orientation, and is listed again in its own lowest one, which is the fair match for its rivals. Lattices are in the first one's axes. The orientations that are tried follow the pure phase's shape and symmetry, so with dopants or vacancies an untried one can lie lower. The other methods keep the main one's orientations, which needn't be their lowest, as the functionals differ in how far they favour a denser one. A phase that wasn't found may last in an orientation that fits less well. Two cells' levels are lined up by the mean electrostatic potential at their O atoms. There is no vibrational, surface or interface energy.", "known_errors": ["The checks against measurements give mean differences, for r²SCAN+rVV10 unless another method is named. Our marks were set beforehand. A value's is in brackets, and changes between compositions or stresses have to be within 50% of their size, with 80% going the right way.", "The polar phase's lattice constants, against measured ones of HfO2 with Ce, Y or Zr and of ZrO2: 0.6% off on 16 values (mark 1%). This met our marks.", "The HSE06 gap, against a film of Hf0.5Zr0.5O2: 6% too high on 1 value (mark 10%). This met our marks.", "The tetragonal phase's energy over the monoclinic's at 0 K, against the heats of that change in hot HfO2 and ZrO2: 28% too high on 2 values (mark 30%); the change is 98% off. This missed our marks.", "Whether the dopants with which one lab found a high remanent polarisation (Y, La, Sr, Ba, Nd, Sm and Er) favour polar over monoclinic HfO2, at 6.25%, more than those with a low one (Al, Ga, In, Mg, Co and Ni): 42 of 42 pairs go the right way. This met our marks. The order within either group wasn't tested.", "Which way HfO2's phases move with more Y, Sr, Ba, Mg or Ce, against experiment: 5 of 6 go the right way. This met our marks. The wrong one is Mg's.", "Other dopants weren't checked, nor the effects of vacancies or strain.", "VASP's r²SCAN+rVV10 differs by 6% on 23 energies (of 36 meV per formula unit on average).", "In undoped crystals, on 33 energies (of 47 meV per formula unit on average), the differences from the RPA are 6% for r²SCAN+rVV10, 33% for r²SCAN, 13% for PBEsol, 35% for LDA and 50% for HSE06.", "A doped cell's stress-free phases are searched twice, the second time harder. So a lower form may remain.", "Another quasi-random arrangement of the dopants changed 84 energies between phases by 24% on average, and 28 meV per formula unit at most."], "doubts": ["Some of these results are doubtful; see the notes after them."], "energy_over_the_polar_phase_meV_per_formula_unit": {"monoclinic (P2₁/c)": {"r²SCAN+rVV10": -21.6, "r²SCAN": -35.0, "PBEsol": -40.0, "LDA": -28.4, "HSE06": -46.6, "methods_agree_on_the_sign": "yes"}, "antipolar orthorhombic (Pbca)": {"r²SCAN+rVV10": -11.9, "r²SCAN": -6.7, "PBEsol": -9.2, "LDA": -12.2, "HSE06": -3.3, "methods_agree_on_the_sign": "yes"}, "tetragonal (P4₂/nmc)": {"r²SCAN+rVV10": 13.9, "r²SCAN": 12.8, "PBEsol": -1.8, "LDA": 6.2, "HSE06": 20.6, "methods_agree_on_the_sign": "too close to tell"}, "best-oriented polar": {"r²SCAN+rVV10": -5.3, "r²SCAN": -5.2, "PBEsol": -5.0, "LDA": -4.9, "HSE06": -5.8, "methods_agree_on_the_sign": "yes"}}, "lowest_of_these": {"r²SCAN+rVV10": "monoclinic", "r²SCAN": "monoclinic", "PBEsol": "monoclinic", "LDA": "monoclinic", "HSE06": "monoclinic"}, "changes": {"from": "ZrO2 with Gd on 6.25% of the cation sites and compensating vacancies on 1.56% of the O sites, as a (001) film at 0% biaxial strain", "the monoclinic (P2₁/c) phase's energy over that of the polar phase in the film's named orientation, in meV per formula unit": {"r²SCAN+rVV10": -6.5, "r²SCAN": -5.4, "PBEsol": -6.9, "LDA": -8.6, "HSE06": -6.1, "methods_agree_on_the_sign": "yes"}, "the antipolar orthorhombic (Pbca) phase's energy over that of the polar phase in the film's named orientation, in meV per formula unit": {"r²SCAN+rVV10": -5.3, "r²SCAN": -4.7, "PBEsol": -5.2, "LDA": -5.6, "HSE06": -4.5, "methods_agree_on_the_sign": "yes"}, "the tetragonal (P4₂/nmc) phase's energy over that of the polar phase in the film's named orientation, in meV per formula unit": {"r²SCAN+rVV10": 7.3, "r²SCAN": 1.2, "PBEsol": -10.0, "LDA": 13.1, "HSE06": 6.0, "methods_agree_on_the_sign": "no"}, "the best-oriented polar phase's energy over that of the polar phase in the film's named orientation, in meV per formula unit": {"r²SCAN+rVV10": -5.3, "r²SCAN": -5.2, "PBEsol": -5.0, "LDA": -4.9, "HSE06": -5.8, "methods_agree_on_the_sign": "yes"}, "the polar phase's gap, in eV": {"r²SCAN+rVV10": -0.04, "r²SCAN": -0.03, "PBEsol": -0.03, "LDA": -0.05, "HSE06": -0.04, "methods_agree_on_the_sign": "too close to tell"}, "the polar phase's last filled and first empty levels, in eV": {"HSE06": [-0.02, -0.06]}}, "phases": {"polar orthorhombic (Pca2₁)": {"search": "PET-MAD relaxed 17 starts, of which 17 kept this phase, and r²SCAN+rVV10 refined 1.", "r²SCAN+rVV10": {"a_b_c_A": [5.33, 5.139, 5.093], "angles_deg": [89.6, 89.7, 90.0], "volume_per_cation_site_A3": 34.87, "by_element": {"Gd": {"coordination": 6.9, "bond_A": 2.333, "bader_charge_e": 2.22}, "Zr": {"coordination": 6.6, "bond_A": 2.149, "bader_charge_e": 2.69}, "O": {"coordination": 3.3, "bond_A": 2.155, "bader_charge_e": -1.35}}, "mean_anion_shifts_from_fluorite_A": {"tetragonal_along_a": 0.342, "polar_along_c": 0.254, "antipolar_along_c": 0.247}, "mean_stress_in_the_plane_GPa": 4.1, "rms_shift_from_the_pure_phase_A": 0.13}, "r²SCAN": {"a_b_c_A": [5.345, 5.15, 5.108], "angles_deg": [89.5, 89.7, 90.0]}, "PBEsol": {"a_b_c_A": [5.315, 5.128, 5.079], "angles_deg": [89.5, 89.7, 90.0]}, "LDA": {"a_b_c_A": [5.268, 5.093, 5.038], "angles_deg": [89.5, 89.7, 90.0]}, "gap_eV": {"r²SCAN+rVV10": 3.91, "r²SCAN": 3.96, "PBEsol": 3.47, "LDA": 3.46, "HSE06": 5.0}, "lowest_sites_found": [{"what": "anion vacancy", "bonded_sites": ["Zr", "Zr", "Zr"], "nearest_dopant_A": 4.4}]}, "monoclinic (P2₁/c)": {"search": "PET-MAD relaxed 23 starts, of which 23 kept this phase, and r²SCAN+rVV10 refined 4.", "r²SCAN+rVV10": {"a_b_c_A": [5.33, 5.139, 5.279], "angles_deg": [98.8, 90.2, 90.0], "volume_per_cation_site_A3": 35.72, "by_element": {"Gd": {"coordination": 6.8, "bond_A": 2.304, "bader_charge_e": 2.2}, "Zr": {"coordination": 6.6, "bond_A": 2.145, "bader_charge_e": 2.68}, "O": {"coordination": 3.4, "bond_A": 2.151, "bader_charge_e": -1.34}}, "mean_stress_in_the_plane_GPa": 2.5}, "r²SCAN": {"a_b_c_A": [5.345, 5.15, 5.308], "angles_deg": [99.0, 90.2, 90.0]}, "PBEsol": {"a_b_c_A": [5.315, 5.128, 5.282], "angles_deg": [99.2, 90.1, 90.0]}, "LDA": {"a_b_c_A": [5.268, 5.093, 5.233], "angles_deg": [99.1, 90.1, 90.0]}, "gap_eV": {"r²SCAN+rVV10": 4.12, "r²SCAN": 4.18, "PBEsol": 3.66, "LDA": 3.64, "HSE06": 5.23}, "last_filled_and_first_empty_levels'_shifts_from_the_polar_phase_eV": {"HSE06": [-0.06, 0.16]}, "lowest_sites_found": [{"what": "anion vacancy", "bonded_sites": ["Zr", "Zr", "Zr"], "nearest_dopant_A": 3.6}]}, "antipolar orthorhombic (Pbca)": {"search": "PET-MAD relaxed 18 starts, of which 18 kept this phase, and r²SCAN+rVV10 refined 2.", "r²SCAN+rVV10": {"a_b_c_A": [5.33, 5.139, 5.02], "angles_deg": [90.1, 90.2, 90.0], "volume_per_cation_site_A3": 34.37, "by_element": {"Gd": {"coordination": 6.4, "bond_A": 2.299, "bader_charge_e": 2.19}, "Zr": {"coordination": 6.7, "bond_A": 2.153, "bader_charge_e": 2.69}, "O": {"coordination": 3.4, "bond_A": 2.156, "bader_charge_e": -1.35}}, "mean_stress_in_the_plane_GPa": 2.8}, "r²SCAN": {"a_b_c_A": [5.345, 5.15, 5.033], "angles_deg": [90.1, 90.2, 90.0]}, "PBEsol": {"a_b_c_A": [5.315, 5.128, 5.01], "angles_deg": [90.1, 90.2, 90.0]}, "LDA": {"a_b_c_A": [5.268, 5.093, 4.974], "angles_deg": [90.1, 90.2, 90.0]}, "gap_eV": {"r²SCAN+rVV10": 3.86, "r²SCAN": 3.93, "PBEsol": 3.45, "LDA": 3.41, "HSE06": 4.95}, "last_filled_and_first_empty_levels'_shifts_from_the_polar_phase_eV": {"HSE06": [-0.11, -0.16]}, "lowest_sites_found": [{"what": "anion vacancy", "bonded_sites": ["Gd", "Zr", "Zr"], "nearest_dopant_A": 2.0}]}, "tetragonal (P4₂/nmc)": {"search": "PET-MAD relaxed 17 starts, of which 17 kept this phase, and r²SCAN+rVV10 refined 2.", "r²SCAN+rVV10": {"a_b_c_A": [5.33, 5.139, 5.077], "angles_deg": [90.6, 89.8, 90.0], "volume_per_cation_site_A3": 34.76, "by_element": {"Gd": {"coordination": 7.6, "bond_A": 2.357, "bader_charge_e": 2.23}, "Zr": {"coordination": 6.2, "bond_A": 2.146, "bader_charge_e": 2.69}, "O": {"coordination": 3.2, "bond_A": 2.156, "bader_charge_e": -1.35}}, "mean_stress_in_the_plane_GPa": 5.4, "rms_shift_from_the_pure_phase_A": 0.13, "share_of_Hf_and_Zr_with_eight_bonds_of_those_that_vacancies_allow": 0.91}, "r²SCAN": {"a_b_c_A": [5.345, 5.15, 5.137], "angles_deg": [91.1, 86.8, 90.0]}, "PBEsol": {"a_b_c_A": [5.315, 5.128, 5.188], "angles_deg": [90.2, 81.4, 90.0]}, "LDA": {"a_b_c_A": [5.268, 5.093, 5.017], "angles_deg": [90.5, 89.8, 90.0]}, "gap_eV": {"r²SCAN+rVV10": 4.47, "r²SCAN": 4.47, "PBEsol": 3.95, "LDA": 4.01, "HSE06": 5.56}, "last_filled_and_first_empty_levels'_shifts_from_the_polar_phase_eV": {"HSE06": [-0.1, 0.45]}, "lowest_sites_found": [{"what": "anion vacancy", "bonded_sites": ["Zr", "Zr", "Zr", "Zr"], "nearest_dopant_A": 4.1}]}, "best-oriented polar": {"search": "PET-MAD relaxed 18 starts, of which 18 kept this phase, and r²SCAN+rVV10 refined 2.", "r²SCAN+rVV10": {"a_b_c_A": [5.33, 5.139, 5.064], "angles_deg": [89.5, 90.2, 90.0], "volume_per_cation_site_A3": 34.67, "by_element": {"Gd": {"coordination": 6.9, "bond_A": 2.329, "bader_charge_e": 2.22}, "Zr": {"coordination": 6.6, "bond_A": 2.146, "bader_charge_e": 2.69}, "O": {"coordination": 3.3, "bond_A": 2.151, "bader_charge_e": -1.35}}, "mean_stress_in_the_plane_GPa": 2.2}, "r²SCAN": {"a_b_c_A": [5.345, 5.15, 5.077], "angles_deg": [89.5, 90.3, 90.0]}, "PBEsol": {"a_b_c_A": [5.315, 5.128, 5.051], "angles_deg": [89.5, 90.3, 90.0]}, "LDA": {"a_b_c_A": [5.268, 5.093, 5.014], "angles_deg": [89.5, 90.3, 90.0]}, "gap_eV": {"r²SCAN+rVV10": 3.93, "r²SCAN": 3.98, "PBEsol": 3.49, "LDA": 3.49, "HSE06": 5.03}, "last_filled_and_first_empty_levels'_shifts_from_the_polar_phase_eV": {"HSE06": [-0.01, 0.01]}}, "non-polar orthorhombic (Pbcn)": {"not_found": "It wasn't found without stress, so it wasn't tried as a film."}}, "r²SCAN+rVV10_structure_of_the_polar_phase": {"cell_A": [[10.659, 0.0, 0.0], [0.0, 10.277, 0.0], [0.059, 0.079, 10.186]], "fractional_positions": {"Gd": "0.0069 0.0065 0.0106; 0.2369 0.5062 0.2496", "Zr": "0.0168 0.0038 0.5039; 0.0019 0.2379 0.2619; 0.9871 0.2412 0.7526; 0.0114 0.5068 0.9970; 0.0143 0.5086 0.5016; 0.9860 0.7415 0.2511; 0.9858 0.7393 0.7509; 0.2401 0.0045 0.2546; 0.2337 0.0068 0.7529; 0.2673 0.2387 0.9971; 0.2670 0.2402 0.5019; 0.2351 0.5066 0.7521; 0.2636 0.7400 0.9982; 0.2673 0.7433 0.5042; 0.5143 0.0038 0.9982; 0.5167 0.0105 0.4973; 0.4856 0.2405 0.2434; 0.4840 0.2427 0.7462; 0.5153 0.5062 0.9985; 0.5117 0.5088 0.5002; 0.4821 0.7471 0.2475; 0.4851 0.7421 0.7505; 0.7360 0.0136 0.2494; 0.7336 0.0068 0.7448; 0.7542 0.2369 0.9830; 0.7664 0.2438 0.4979; 0.7262 0.5286 0.2597; 0.7350 0.5072 0.7447; 0.7660 0.7410 0.9950; 0.7665 0.7487 0.5038", "O": "0.1459 0.1455 0.1350; 0.1200 0.1379 0.3829; 0.1373 0.1413 0.6279; 0.1178 0.1486 0.8749; 0.0485 0.4033 0.1703; 0.1673 0.3946 0.4334; 0.0651 0.4081 0.6809; 0.1807 0.4078 0.9311; 0.1236 0.6523 0.1198; 0.1089 0.6452 0.3812; 0.1389 0.6381 0.6254; 0.1140 0.6380 0.8719; 0.0714 0.9116 0.2037; 0.1887 0.9105 0.4385; 0.0679 0.9064 0.6808; 0.1860 0.9034 0.9258; 0.3891 0.1006 0.1244; 0.3692 0.1127 0.3737; 0.3882 0.1082 0.6238; 0.3654 0.1063 0.8738; 0.3367 0.3380 0.1614; 0.4268 0.3508 0.4162; 0.3183 0.3426 0.6742; 0.4329 0.3439 0.9190; 0.3937 0.6116 0.1216; 0.3700 0.6177 0.3818; 0.3877 0.6077 0.6292; 0.3629 0.6066 0.8755; 0.3173 0.8398 0.1764; 0.4334 0.8501 0.4242; 0.3200 0.8416 0.6803; 0.4346 0.8396 0.9275; 0.6346 0.1406 0.1191; 0.6185 0.1464 0.3723; 0.6375 0.1427 0.6224; 0.6109 0.1396 0.8705; 0.5994 0.3977 0.1671; 0.6780 0.4105 0.4247; 0.5677 0.4063 0.6717; 0.6791 0.4050 0.9173; 0.6329 0.6494 0.1276; 0.6147 0.6467 0.3749; 0.6364 0.6429 0.6246; 0.6129 0.6392 0.8756; 0.5714 0.9104 0.1781; 0.6849 0.9116 0.4243; 0.5691 0.9067 0.6728; 0.6819 0.9063 0.9226; 0.8736 0.1558 0.1341; 0.8696 0.1067 0.3778; 0.8883 0.1105 0.6252; 0.8552 0.1100 0.8707; 0.9187 0.3528 0.4081; 0.8193 0.3447 0.6694; 0.9234 0.3427 0.9275; 0.8751 0.6013 0.1279; 0.8615 0.6161 0.3779; 0.8864 0.6094 0.6254; 0.8610 0.6013 0.8737; 0.8276 0.8577 0.1653; 0.9331 0.8427 0.4311; 0.8190 0.8439 0.6760; 0.9291 0.8269 0.9221"}}, "notes_on_the_results": {"doubts": ["Of the Hf and Zr that could have eight bonds in the tetragonal cell, fewer keep them in r²SCAN (23%) and PBEsol (0%) than in r²SCAN+rVV10 (91%). So that cell has distorted there, and part of the difference between the functionals is one of structure."]}, "run_times": ["one phase's search with PET-MAD, and its r²SCAN+rVV10 relaxations in our DFT code, 5 runs (95 atoms): 604 to 1,074 s each on 4 vCPUs (AMD EPYC).", "one phase's search with PET-MAD, and its r²SCAN+rVV10 relaxations in our DFT code, 5 runs (95 atoms): 894 to 1,762 s each on 8 vCPUs (AMD EPYC).", "tighter r²SCAN+rVV10 relaxations of the phases in our DFT code, 6 runs (95 atoms): 52 to 187 s each on 8 vCPUs (AMD EPYC, Intel Xeon).", "one phase's r²SCAN+rVV10 relaxations in our DFT code as a clamped film, with starts and steps from PET-MAD, 5 runs (95 atoms): 176 to 507 s each on 8 vCPUs (AMD EPYC, Intel Xeon).", "r²SCAN+rVV10 single points in our DFT code, with a search for lower electronic states and Bader charges (95 atoms): 2,870 s on 8 vCPUs (Intel Xeon).", "the phases, bands and saddle relaxed again in r²SCAN, in our DFT code, with steps from PET-MAD (95 atoms): 3,129 s on 8 vCPUs (Intel Xeon).", "tighter r²SCAN relaxations of the phases in our DFT code (95 atoms): 251 s on 8 vCPUs (AMD EPYC).", "r²SCAN single points in our DFT code, with a search for lower electronic states (95 atoms): 1,380 s on 8 vCPUs (Intel Xeon).", "the phases, bands and saddle relaxed again in PBEsol, in our DFT code, with steps from PET-MAD (95 atoms): 1,464 s on 8 vCPUs (AMD EPYC).", "tighter PBEsol relaxations of the phases in our DFT code (95 atoms): 211 s on 8 vCPUs (Intel Xeon).", "PBEsol single points in our DFT code, with a search for lower electronic states (95 atoms): 362 s on 8 vCPUs (AMD EPYC).", "the phases, bands and saddle relaxed again in LDA, in our DFT code, with steps from PET-MAD (95 atoms): 1,693 s on 8 vCPUs (Intel Xeon).", "tighter LDA relaxations of the phases in our DFT code (95 atoms): 254 s on 8 vCPUs (Intel Xeon).", "LDA single points in our DFT code, with a search for lower electronic states (95 atoms): 342 s on 8 vCPUs (AMD EPYC).", "HSE06 single points in our DFT code, with a search for lower electronic states (95 atoms): 3,868 s on 16 vCPUs (Intel Xeon)."]}